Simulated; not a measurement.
{"formula": "V2RuRh", "space_group": "Amm2", "property": "electric field gradients and quadrupole couplings", "method": {"name": "r²SCAN", "program": "dft", "known_error": "In our tests on 74 crystals, none a known magnet or with a U, 83 quadrupole couplings lay typically 10% from the measured ones, but small ones can be far off, and in four salts with nearly degenerate d orbitals Fe's Mössbauer splittings were mostly 1.6 to 3 times too large."}, "notes": ["The gradients are for atoms at rest. Vzz is the tensor's principal value of largest size. A coupling is the size of eQVzz/h, for the isotope's tabulated quadrupole moment Q (Stone, IAEA, INDC(NDS)-0833, 2021). A site's number counts its element's sites in the structure's order.", "The gradients are those of the magnetic state, whose order, uneven filling of the orbitals or slight distortion can give a site a gradient or an asymmetry that the structure's symmetry forbids. Where it makes a site's atoms differ, the largest is given. An NQR line leaves out the hyperfine field of that order, which would split it.", "The remaining notes are on the crystal's structure and ground state.", "r²SCAN can give a metal moments that are too large, or that the real one lacks, and can choose the wrong order."], "caution": "Some of these results are doubtful; see the notes after them.", "structure": {"cell": {"a": 4.078, "b": 6.711, "c": 7.872}, "sites": [["V", "2a", 0, 0, 0], ["V", "2a", 0, 0, 0.4404], ["V", "2b", 0.5, 0, 0.1951], ["V", "2b", 0.5, 0, 0.758], ["Ru", "4d", 0, 0.2228, 0.7236], ["Rh", "4e", 0.5, 0.2176, 0.4756]], "relaxed_in": "r²SCAN", "starting_structure": "a calculated one from the Open Quantum Materials Database"}, "values": {"sites": {"V1": {"Vzz_1e21_V_per_m2": -1.59, "asymmetry": 0.64, "Vzz_axis": "along c", "isotope": "51V", "quadrupole_coupling_size_MHz": 1.99, "highest_NQR_line_MHz": 0.409}, "V2": {"Vzz_1e21_V_per_m2": 1.33, "asymmetry": 0.48, "Vzz_axis": "along c", "isotope": "51V", "quadrupole_coupling_size_MHz": 1.67, "highest_NQR_line_MHz": 0.349}, "V3": {"Vzz_1e21_V_per_m2": 2.65, "asymmetry": 0.15, "Vzz_axis": "along b", "isotope": "51V", "quadrupole_coupling_size_MHz": 3.33, "highest_NQR_line_MHz": 0.712}, "V4": {"Vzz_1e21_V_per_m2": 1.5, "asymmetry": 0.59, "Vzz_axis": "along c", "isotope": "51V", "quadrupole_coupling_size_MHz": 1.88, "highest_NQR_line_MHz": 0.388}, "Ru": {"Vzz_1e21_V_per_m2": -1.81, "asymmetry": 0.98, "isotope": "101Ru", "quadrupole_coupling_size_MHz": 20.2, "highest_NQR_line_MHz": 5.35}, "Rh": {"Vzz_1e21_V_per_m2": 2.18, "asymmetry": 0.35}}}, "ground_state": {"method": "r²SCAN", "program": "dft", "energy_above_hull_meV_per_atom": 22, "magnetic_order": "ferrimagnetic"}, "notes_on_the_results": {"notes": ["By Löwdin's projections, V1's d orbitals hold 3.87 electrons, and dxy + dx²−y² − (dxz + dyz)/2 − dz² is −0.05, with z along the axis of Vzz; V3's d orbitals hold 3.87 electrons, and dxy + dx²−y² − (dxz + dyz)/2 − dz² is +0.24, with z along the axis of Vzz; V4's d orbitals hold 3.82 electrons, and dxy + dx²−y² − (dxz + dyz)/2 − dz² is +0.01, with z along the axis of Vzz. These counts move charge from anions to cations, so they compare only between sites with like neighbours, and to about 0.03 electron. A positive imbalance makes Vzz more positive, but uneven p orbitals, which aren't counted, often outweigh it.", "At Ru and Rh, a coarser mesh of k-points may change the gradient by up to a quarter, or by 0.04 × 10²¹ V/m² where it is small.", "Where the asymmetry is near 1, Vzz's sign and axis say little."]}, "run_times": {"this_property": ["r²SCAN single point with electric field gradients, 2 runs (8 atoms, spin-polarised): 2.1 min (1,728 k-points) and 4.3 min (3,840 k-points) on 16 vCPUs (AMD EPYC).", "r²SCAN single point (8 atoms, 768 k-points, spin-polarised): 68 s on 16 vCPUs (AMD EPYC).", "Together these used 2.0 vCPU-hours."]}}